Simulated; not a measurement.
{"formula": "CrMnZn2", "space_group": "Pm", "property": "relaxed structure and formation energy", "method": {"name": "r²SCAN", "program": "dft", "known_error": "On magnetic metals in our tests, it missed measured formation enthalpies by 0.08 eV per atom and volumes by 2% on average. Its competing phases and elements may have used any of our builds. Put on one zero, their energies agreed within 0.13 meV per atom in nine of ten, but about one magnetic run in fifty ended in another state."}, "notes": ["A learned potential took the relaxation's first steps, and DFT finished it. No distortion of lower symmetry was looked for, except any that an order of spins or orbitals brings, so the crystal may be unstable against one.", "The hull is built from a list of measured and predicted phases of these elements, in the same method. Most of those were relaxed by a learned potential and then loosely by DFT, which in a few left the potential's cell as it was.", "In our tests the cohesive energies of 22 transition metals missed by 0.4 eV per atom on average, and a compound carries its elements' errors in proportion.", "The states at the Fermi level are averaged over about 0.1 eV.", "A label such as Zn1 counts that element's sites, in the structure's order.", "Our list of phases has no other structure of this formula, so none was compared.", "r²SCAN puts the magnetic metals Cr, Fe and Co too low in energy beside many of their compounds, so one that has been made can seem unstable, most of all where that element is among its competing phases. In our tests, the formation energies of CoSb, Co₂P, Zr₂Co, HfCo₂, FeGe, FeSi and Cr₃Si lay about 0.1 to 0.2 eV per atom above measured ones, but those of Pt's alloys with Cr or Fe (CrPt₃, FePt, FePt₃ and Fe₃Pt) lay about as far below.", "r²SCAN can give a metal moments that are too large, or that the real one lacks, and can choose the wrong order."], "structure": {"cell": {"a": 2.665, "b": 4.261, "c": 5.013, "beta": 97.61}, "sites": [["Cr", "1a", 0, 0, 0], ["Mn", "1b", 0.1802, 0.5, 0.736], ["Zn", "1a", 0.558, 0, 0.5019], ["Zn", "1b", 0.6066, 0.5, 0.2333]], "relaxed_in": "r²SCAN", "before_relaxation": {"source": "a calculated one from the Alexandria database", "space_group": "P4mm", "cell": {"a": 2.92, "c": 6.125}, "sites": [["Cr", "1a", 0, 0, 0], ["Mn", "1b", 0.5, 0.5, 0.1842], ["Zn", "1a", 0, 0, 0.4539], ["Zn", "1b", 0.5, 0.5, 0.7261]]}}, "values": {"formation_energy_eV_per_atom": -0.03, "energy_above_hull_meV_per_atom": 69, "cohesive_energy_eV_per_atom": 2.44, "band_gap_eV": 0.0, "states_at_fermi_level_per_eV_per_atom": 0.4, "unenhanced_sommerfeld_coefficient_mJ_per_K2_per_mol_of_atoms": 0.93, "density_g_per_cm3": 7.0, "volume_Å3_per_atom": 14.1, "magnetic_order": "antiferromagnetic", "kind_of_order_is_decided_in_this_method": true, "net_moment_μB_per_formula_unit": 0.0, "dimensions_of_bonding": 3, "is_polar": true, "nearest_neighbours_Å": {"Zn–Zn": 2.53, "Cr–Mn": 2.59}, "neighbours": {"Cr": "2 Mn at 2.59 Å, 8 Zn at 2.62 to 3.07 Å and 2 Cr at 2.67 Å", "Mn": "2 Cr at 2.59 Å, 7 Zn at 2.60 to 2.90 Å and 2 Mn at 2.67 Å", "Zn1": "4 Zn (2 at 2.53 and 2 at 2.67 Å), 4 Cr at 2.62 to 3.07 Å and 4 Mn (2 at 2.69 and 2 at 2.85 Å)", "Zn2": "4 Zn (2 at 2.53 and 2 at 2.67 Å), 3 Mn (1 at 2.60, 1 at 2.77 and 1 at 2.90 Å) and 4 Cr (2 at 2.71 and 2 at 2.83 Å)"}, "lowest_mixture_of_other_formulas": [{"formula": "CrZn2", "space_group": "P6_3/mmc", "share_of_atoms": 0.562, "formation_energy_eV_per_atom": -0.114, "structure_is_by_analogy": true}, {"formula": "Mn2Zn", "space_group": "I4/mmm", "share_of_atoms": 0.375, "formation_energy_eV_per_atom": -0.093, "structure_is_from": "our own calculations"}, {"formula": "Cr", "share_of_atoms": 0.062}], "energy_above_that_mixture_meV_per_atom": 69}, "notes_on_the_results": {"notes": ["The crystal's relaxation began in space group P4mm with 4 atoms in the primitive cell, and didn't keep that symmetry.", "The formation energy is relative to antiferromagnetic bcc Cr, antiferromagnetic δ-Mn (lower in r²SCAN than its usual form) and hcp Zn."]}, "run_times": {"relaxation_and_ground_state": ["The learned potential PET-OMat, first guess at the structure, which DFT may not use (4 atoms): 11 s on 4 vCPUs (Intel Xeon).", "r²SCAN single point, 2 runs (4 atoms, spin-polarised): 49 s (192 k-points) and 2.3 min (800 k-points, light settings) on 4 vCPUs (Intel Xeon).", "r²SCAN relaxation, 2 runs (4 atoms, spin-polarised): 23 s (648 k-points, 4 steps) and 35 s (726 k-points, 7 steps) on 4 vCPUs (Intel Xeon).", "r²SCAN relaxation, 11 runs (spin-polarised): from 6 s (8 atoms, 324 k-points, 4 steps) to 2.5 min (16 atoms, 162 k-points, 14 steps) on 16 vCPUs, summing to 8.6 min.", "r²SCAN single point, 21 runs (spin-polarised): from 11 s (4 atoms, 640 k-points, light settings) to 41 s (8 atoms, 726 k-points) on 4 vCPUs (Intel Xeon), summing to 7.2 min.", "r²SCAN single point, 7 runs (spin-polarised): from 5 s (8 atoms, 400 k-points, light settings) to 22 s (16 atoms, 200 k-points, light settings) on 16 vCPUs, summing to 89 s.", "r²SCAN single point with band energies (8 atoms, 756 k-points, bands at 540 k-points, spin-polarised): 55 s on 16 vCPUs (Intel Xeon).", "Together these used 3.7 vCPU-hours."]}}